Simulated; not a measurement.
{"formula": "Li3Al2VO6", "space_group": "C2/m", "property": "effective masses", "method": {"name": "r²SCAN+U without spin–orbit coupling or phonons, as the bare bands' conductivity masses, averaged over each edge's carriers at 300 K", "program": "The DFT code and BoltzTraP2 26.3.1"}, "notes": ["A carrier's mass is the harmonic mean over directions.", "The distance to the next band is the least at one k-point, among the states within 0.1 eV of the edge.", "The moments are held in their order, which a real crystal may have lost at 300 K. Another order, even of nearly the same energy, can halve or double a heavy mass.", "Values are capped at 50 mₑ. A heavier mass is only rough, and the interpolation's noise can make it far too light.", "These masses can depend strongly on the U, and with the same U two codes differed by a quarter in one of our tests. Real carriers in such a crystal may hop as small polarons, which are left out.", "The remaining notes are on the crystal's structure and ground state.", "In our tests on oxides, the gap in r²SCAN with a U missed measured ones by 0.5 eV on average, and was about as often too wide as too narrow.", "r²SCAN+U can choose the wrong magnetic order, or give one to a crystal that really has none."], "caution": "Some of these results are doubtful; see the notes after them.", "structure": {"cell": {"a": 4.95, "b": 8.571, "c": 5.022, "beta": 109.15}, "sites": [["Li", "2a", 0, 0, 0], ["Li", "4g", 0, 0.3294, 0], ["Al", "4h", 0, 0.1664, 0.5], ["V", "2d", 0, 0.5, 0.5], ["O", "4i", 0.2245, 0, 0.72], ["O", "8j", 0.2467, 0.3261, 0.7181]], "relaxed_in": "r²SCAN+U (U = 1 eV on V)", "starting_structure": "a calculated one from the Materials Project"}, "values": {"electron_mass_mₑ": 14, "electron_masses_by_direction_mₑ": {"at 7° from a": 6.7, "along b": 20, "at 7° from the normal to the ab plane": "over 50"}, "electron_density_of_states_mass_mₑ": 11, "effective_density_of_conduction_states_at_300_K_per_cm3": 9.3e+20, "distance_to_the_next_conduction_band_of_its_spin_eV": 1.1, "hole_mass_mₑ": 5.8, "hole_masses_by_direction_mₑ": {"at 2° from a": 2.4, "at 2° from the normal to the ab plane": 20, "along b": 22}, "hole_density_of_states_mass_mₑ": 7.1, "effective_density_of_valence_states_at_300_K_per_cm3": 4.7e+20, "distance_to_the_next_valence_band_of_its_spin_eV": 0.1}, "ground_state": {"method": "r²SCAN+U", "program": "dft", "energy_above_hull_meV_per_atom": 21, "magnetic_order": "antiferromagnetic"}, "notes_on_the_results": {"notes": ["Electrons: 6.72 mₑ at 7° from a, 20.3 along b and 73 at 7° from the normal to the ab plane, with a harmonic mean of 14.2. Their density-of-states mass, with all bands and valleys, is 11.1 mₑ. At the edge's own wavevector, the next band of its spin lies 1.13 eV higher. Among the states within 0.1 eV of the edge, that vertical distance falls to about 1.10 eV.", "The gap of these bands, 1.63 eV, is well under HSE06's, 3.19, but HSE06 can overstate the gaps of such compounds, so either may be the nearer.", "The magnetic cell is twice as large as the crystal's primitive cell. That folds the bands, so the next band can be the same one, brought from another wavevector."], "on_the_method": {"known_error": "We have no test on magnets or on bands as narrow as its electrons' and holes', whose masses depend strongly on the functional and the U, and whose real carriers often hop as small polarons."}}, "run_times": {"this_property": ["r²SCAN+U single point with band energies, 4 runs (24 atoms, 256 k-points, spin-polarised): from 26 s (bands at 93 k-points) to 44 s (bands at 320 k-points) on 16 vCPUs (Intel Xeon), summing to 2.3 min.", "BoltzTraP2, band interpolation and Boltzmann transport (24 atoms, 6 bands, 348 irreducible k-points): 4 s on 4 vCPUs (AMD EPYC).", "Together these used 37 vCPU-minutes."]}}